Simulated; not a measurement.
{"formula": "NaSb", "space_group": "P2_1/c", "property": "relaxed structure and ground state", "method": {"name": "r²SCANh", "program": "dft", "in_general": "The crystal is relaxed with density functional theory in a plane-wave PAW code, using r²SCANh, a hybrid of r²SCAN with a tenth of exact exchange, with spin. DFT starts from a learned potential's guess (PET-MAD or PET-OMat) where that lies near the starting structure, and from the starting structure too where the guess goes far. A few collinear magnetic orders are tried wherever a moment survives, and the relaxation keeps the starting symmetry unless such an order lowers it. All this is at 0 K, for perfectly ordered crystals, without zero-point energy, spin–orbit coupling, a Hubbard U or long-range dispersion forces. Here r²SCAN relaxes each crystal first and searches its magnetic orders. r²SCANh then relaxes it again on a coarser k-mesh, and its energy is corrected to the usual mesh by the change that r²SCAN shows between the two. That leaves an error of about 2 meV per atom in an insulator, and up to 20 in a metal. Where both functionals give a crystal no moments and a gap of over 0.15 eV, and r²SCAN shows that the coarser mesh displaces its structure, that is corrected in the same way."}, "structure": {"cell": {"a": 6.793, "b": 6.322, "c": 12.465, "beta": 117.38}, "sites": [["Na", "4e", 0.229, 0.1023, 0.3261], ["Na", "4e", 0.2339, 0.662, 0.5395], ["Sb", "4e", 0.2933, 0.1612, 0.6053], ["Sb", "4e", 0.307, 0.6001, 0.2952]], "relaxed_in": "r²SCANh", "starting_structure": "a measured one from the Crystallography Open Database", "before_relaxation": {"space_group": "P2_1/c", "cell": {"a": 6.8, "b": 6.34, "c": 12.48, "beta": 117.6}, "sites": [["Na", "4e", 0.2108, 0.1108, 0.3251], ["Na", "4e", 0.2179, 0.6725, 0.5409], ["Sb", "4e", 0.2932, 0.1599, 0.6051], ["Sb", "4e", 0.3076, 0.6006, 0.2954]]}}, "values": {"volume_Å3_per_atom": 29.71, "density_g_per_cm3": 4.05, "formation_energy_eV_per_atom": -0.471, "band_gap_eV": 1.1, "least_direct_gap_eV": 1.26, "magnetic_order": "none"}, "measured": ["Measured at an unlisted temperature: a = 6.800 Å, b = 6.340 Å, c = 12.480 Å and β = 117.60° (Wyckoff, Crystal Structures, volume 1, 1963; COD 9008950). The relaxed volume is 0.3% smaller. In the measured cell, the relaxed fractional coordinates put every atom within 0.14 Å of its measured place."], "notes_on_the_results": {"notes": ["Relaxed NaSb: space group P2_1/c, 16 atoms in the primitive cell, 29.71 Å³ per atom, 4.05 g/cm³", "Neighbours: Na1 has 6 Sb at 3.24 to 3.39 Å and 3 Na (1 at 3.57, 1 at 3.84 and 1 at 3.96 Å). Na2 has 6 Sb at 3.24 to 3.37 Å and 4 Na at 3.52 to 3.96 Å. Sb1 has 2 Sb at 2.84 and 2.85 Å (107° apart) and 6 Na at 3.24 to 3.39 Å. Sb2 has 2 Sb at 2.84 and 2.85 Å (109° apart) and 6 Na at 3.24 to 3.35 Å.", "DFT ends in this structure both from the starting structure and from a learned potential's guess. Those two relaxations were in r²SCAN, from whose result r²SCANh went on.", "Formation energy: −0.471 eV per atom, from bcc Na (space group Im-3m) and rhombohedral Sb (space group R-3m).", "Magnetism: no moments.", "r²SCAN had relaxed the crystal to 29.83 Å³ per atom.", "Band gap (r²SCANh): 1.10 eV, indirect, from a point near k = (0.5, 0.38, −0.02) to a point near k = (0.26, 0, −0.06). The least direct gap is 1.26 eV, at a point near k = (0.25, 0, 0.03). On this structure r²SCAN's gap is 0.71 eV, and its least direct gap is 0.88 eV. Here k is in the reciprocal axes of the conventional cell."]}, "run_times": {"this_calculation": ["r²SCAN single point, 3 runs (16 atoms): from 13 s (18 k-points) to 31 s (24 k-points, spin-polarised) on 4 vCPUs, summing to 71 s.", "r²SCAN single point, 2 runs (16 atoms): 7 s (96 k-points) and 10 s (90 k-points) on 16 vCPUs.", "r²SCAN relaxation, 2 runs (16 atoms): 7 s (18 k-points, 4 steps) and 13 s (48 k-points, 5 steps) on 16 vCPUs (Intel Xeon).", "r²SCANh relaxation (16 atoms, 18 k-points, 7 steps): 3.1 min on 16 vCPUs (Intel Xeon).", "r²SCAN single point with band energies, 3 runs (16 atoms, 48 k-points): from 7 s (bands at 49 k-points) to 46 s (bands at 65 k-points) on 16 vCPUs, summing to 66 s.", "r²SCAN single point with band energies (16 atoms, 48 k-points, bands at 10 k-points): 27 s on 4 vCPUs (AMD EPYC).", "r²SCANh single point (16 atoms, 36 k-points): 26 s on 32 vCPUs (AMD EPYC).", "r²SCANh single point with band energies (16 atoms, 36 k-points, bands at 4 k-points): 22 s on 32 vCPUs (AMD EPYC).", "Together these used 1.8 vCPU-hours."]}}